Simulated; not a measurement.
{"formula": "BaAcMnS4", "space_group": "Cmcm", "property": "relaxed structure and formation energy", "method": {"name": "r²SCAN", "program": "dft", "known_error": "On magnetic metals in our tests, it missed measured formation enthalpies by 0.08 eV per atom and volumes by 2% on average."}, "notes": ["A learned potential took the relaxation's first steps, and DFT finished it. No distortion of lower symmetry was looked for, except any that an order of spins or orbitals brings, so the crystal may be unstable against one.", "The values with spin–orbit coupling rest on a further run, with no atom moved and the spins started along c. All the others leave it out.", "The hull is built from a list of measured and predicted phases of these elements, in the same method. Most of those were relaxed by a learned potential and then loosely by DFT, which in a few left the potential's cell as it was.", "In our tests the cohesive energies of 22 transition metals missed by 0.4 eV per atom on average, and a compound carries its elements' errors in proportion.", "The states at the Fermi level are averaged over about 0.1 eV.", "A label such as S1 counts that element's sites, in the structure's order.", "Our list of phases has no other structure of this formula, so none was compared.", "Actinium has no stable isotope, so this crystal is radioactive.", "Without a U, r²SCAN can turn an insulating sulfide or selenide with moments into a metal, as r²SCAN did GaV₄S₈ in our tests, though most such metals had no gap in HSE06 either.", "r²SCAN can give a metal moments that are too large, or that the real one lacks, and can choose the wrong order."], "values": {"formation_energy_eV_per_atom": -1.945, "energy_above_hull_meV_per_atom": 22, "cohesive_energy_eV_per_atom": 4.89, "band_gap_eV": 0.0, "states_at_fermi_level_per_eV_per_atom": 0.13, "unenhanced_sommerfeld_coefficient_mJ_per_K2_per_mol_of_atoms": 0.32, "density_g_per_cm3": 5.31, "volume_Å3_per_atom": 24.45, "magnetic_order": "ferromagnetic", "kind_of_order_is_decided_in_this_method": true, "net_moment_μB_per_formula_unit": 4.0, "formation_energy_with_spin_orbit_eV_per_atom": -1.942, "band_gap_with_spin_orbit_eV": 0.0, "states_at_fermi_level_with_spin_orbit_per_eV_per_atom": 0.13, "dimensions_of_bonding": 3, "is_polar": false, "nearest_neighbours_Å": {"Mn–S": 2.35, "Ac–S": 2.99, "Ba–S": 3.06}, "neighbours": {"Ba": "9 S at 3.06 to 3.35 Å", "Mn": "6 S (4 at 2.35, 1 at 2.43 and 1 at 2.73 Å) [MnS₆ octahedron, uneven bonds]", "Ac": "9 S at 2.99 to 3.38 Å", "S1": "1 Mn at 2.73 Å, 3 Ac (1 at 2.99 and 2 at 3.38 Å) and 2 Ba at 3.35 Å", "S2": "1 Mn at 2.43 Å, 3 Ba (1 at 3.06 and 2 at 3.34 Å) and 2 Ac at 3.34 Å", "S3": "2 Mn at 2.35 Å (180° apart), 2 Ac at 3.14 Å and 2 Ba at 3.22 Å"}, "shortest_distances_of_other_pairs_Å": {"Mn–Ac": 3.89, "Ba–Mn": 3.96}, "lowest_mixture_of_other_formulas": [{"formula": "BaMnS2", "space_group": "Pnma", "share_of_atoms": 0.571, "formation_energy_eV_per_atom": -1.811, "structure_is_from": "the Materials Project"}, {"formula": "AcS2", "space_group": "Pnma", "share_of_atoms": 0.429, "formation_energy_eV_per_atom": -2.175, "structure_is_by_analogy": true}], "energy_above_that_mixture_meV_per_atom": 22}, "structure": {"cell": {"a": 6.64, "b": 15.494, "c": 6.655}, "sites": [["Ba", "4c", 0, 0.1079, 0.25], ["Mn", "4c", 0, 0.7532, 0.25], ["Ac", "4c", 0, 0.384, 0.25], ["S", "4c", 0, 0.577, 0.25], ["S", "4c", 0, 0.9102, 0.25], ["S", "8d", 0.25, 0.25, 0]], "relaxed_in": "r²SCAN", "before_relaxation": {"source": "a calculated one from the Alexandria database", "space_group": "Cmcm", "cell": {"a": 6.635, "b": 15.489, "c": 6.655}, "sites": [["Ba", "4c", 0, 0.1073, 0.25], ["Mn", "4c", 0, 0.7535, 0.25], ["Ac", "4c", 0, 0.3833, 0.25], ["S", "4c", 0, 0.5767, 0.25], ["S", "4c", 0, 0.9091, 0.25], ["S", "8d", 0.25, 0.25, 0]]}}, "notes_on_the_results": {"notes": ["Through its 9 S, Ba shares faces with 4 Mn and 5 Ac, edges with 2 Ba and 2 Ac, and corners with 8 Ba and 1 Mn. Through its 6 S, Mn shares faces with 4 Ba and 4 Ac, and corners with 1 Ba, 4 Mn (Mn–S–Mn 180°) and 1 Ac. Through its 9 S, Ac shares faces with 5 Ba and 4 Mn, edges with 2 Ba and 2 Ac, and corners with 1 Mn and 8 Ac.", "The formation energy is relative to bcc Ba, antiferromagnetic δ-Mn (lower in r²SCAN than its usual form), fcc Ac and orthorhombic S₈.", "It has no gap, as the valence and conduction bands overlap, by at least 0.37 eV.", "With spin–orbit coupling it has no gap, as the valence and conduction bands, of both spins together, overlap by at least 0.36 eV. Without it there is none, as they overlap by at least 0.37 eV. The two overlaps come from different k-points, so a change in them needn't all be the coupling's."]}, "run_times": {"relaxation_and_ground_state": ["The learned potential PET-OMat, first guess at the structure, which DFT may not use (14 atoms): 17 s on 4 vCPUs (Intel Xeon).", "r²SCAN single point (14 atoms, 36 k-points, spin-polarised): 48 s on 4 vCPUs (Intel Xeon).", "r²SCAN single point, 14 runs (spin-polarised): from 26 s (14 atoms, 160 k-points, light settings) to 6.3 min (56 atoms, 72 k-points, light settings) on 16 vCPUs, summing to 17 min.", "r²SCAN relaxation, 2 runs (spin-polarised): 2.1 min (14 atoms, 120 k-points, 9 steps) and 6.5 min (28 atoms, 144 k-points, 6 steps) on 16 vCPUs (Intel Xeon).", "r²SCAN single point with band energies, 4 runs (14 atoms, 288 k-points, spin-polarised): from 54 s (bands at 9 k-points) to 84 s (bands at 133 k-points) on 16 vCPUs (Intel Xeon), summing to 4.5 min.", "r²SCAN single point with density of states (14 atoms, 75 k-points, 600-point k-mesh for the density of states, spin-polarised): 24 s on 16 vCPUs (AMD EPYC).", "r²SCAN+SOC single point with density of states (14 atoms, 75 k-points, 600-point k-mesh for the density of states): 9.2 min on 16 vCPUs (Intel Xeon).", "r²SCAN+SOC single point with band energies (14 atoms, 75 k-points, bands at 20 k-points): 2.0 min on 16 vCPUs (AMD EPYC).", "Together these used 11 vCPU-hours."]}}